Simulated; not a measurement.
{"formula": "FeTa2Se5", "space_group": "Cmcm", "property": "magnetic moments under pressure", "method": {"name": "r²SCAN+rVV10, from cells of slightly less and more volume with the shape and atoms relaxed, at 0 K", "program": "dft", "known_error": "In our tests of r²SCAN on three strongly magnetic metals, the net moment's fall with pressure was within 12% of the measured one in two of them, but three times too small in YFe₂, and in 29 crystals whose d ln m/d ln V was 1 or more, another meta-GGA found no magnetic order in half, and typically differed by a factor of two in the rest."}, "notes": ["Its molecules, chains or layers are only weakly bound to one another, so the modulus, and any slope per GPa, is rough.", "The values leave out spin–orbit coupling.", "The remaining notes are on the crystal's structure and ground state.", "r²SCAN+rVV10 can give a metal moments that are too large, or that the real one lacks, and can choose the wrong order."], "caution": "The crystal's structure or ground state is in some doubt; see the notes after the results.", "structure": {"cell": {"a": 3.464, "b": 13.12, "c": 15.652}, "sites": [["Fe", "4c", 0, 0.1971, 0.25], ["Ta", "8f", 0, 0.2789, 0.6078], ["Se", "4c", 0, 0.8245, 0.25], ["Se", "8f", 0, 0.0798, 0.1361], ["Se", "8f", 0, 0.3536, 0.0497]], "relaxed_in": "r²SCAN+rVV10", "starting_structure": "a calculated one from the Open Quantum Materials Database"}, "values": {"log_moment_slope_with_log_volume": 0.84, "hydrostatic_bulk_modulus_GPa": 31.2}, "ground_state": {"method": "r²SCAN+rVV10", "program": "dft", "energy_above_hull_meV_per_atom": 19, "magnetic_order": "antiferromagnetic"}, "notes_on_the_results": {"notes": ["With 2% less and more volume (steps of 0.02 in ln V), and the shape and atoms relaxed, in the same magnetic order, the pressure changes by +0.69 and −0.55 GPa, which is a bulk modulus of 31.2 GPa. Each 1% of volume changes a by 0.22%, b by 0.67% and c by 0.12%.", "The integral of the spin density's size, which is 0.41 μB per atom, changes by −1.67% when squeezed and by +1.68% when stretched, so d ln m/d ln V is 0.84.", "The remaining notes are on the crystal's structure and ground state.", "In its magnetic order, a distortion shifts atoms by up to 0.06 Å, which is averaged out in the structure that is given.", "The ground state's bands, in r²SCAN+rVV10, touch or overlap only slightly, and that functional can close a real gap."]}, "run_times": {"this_property": ["r²SCAN+rVV10 relaxation in a fixed cell, 11 runs (64 atoms, 72 k-points, spin-polarised): from 13 min (3 steps) to 31 min (7 steps) on 16 vCPUs (Intel Xeon), summing to 3.8 h."]}}